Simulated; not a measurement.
{"defect": "interstitial H", "place": "2.1 Å into the InAs from interface 2, the lower cation-terminated (001) face of InAs under Al₂O₃", "stack": "Al₂O₃ on In-terminated InAs(001)", "series": ["interstitial H in a stack of Al₂O₃ on In-terminated InAs(001), by its depth at interface 2, the lower cation-terminated (001) face of InAs under Al₂O₃"], "model": "The clean cell has 256 atoms and is 12.2 × 12.2 Å in the plane. It repeats 16 Å of InAs and 13 Å of amorphous Al₂O₃, with no vacuum. The cell is a periodic stack of 16 Å of InAs(001), at its own r²SCAN lattice in the plane, and 13 Å of amorphous Al₂O₃, of about 3.2 g/cm³. The channel's two faces have 34 In–O and 2 In–H bonds. The film has just enough oxygen to close every shell. The learned potentials NEP89 and PET-MAD melted the film and cooled it over about 140 ps, with restraints that kept the faces' chosen bonds, the layers and a small dipole, and kept it from crystallising. It was chosen from several such quenches for a clean gap and a weak field in the channel, in r²SCAN. r²SCAN made and undid 24 defects in it, to let it settle, and relaxed its atoms and its period. A real interface has many local structures, and this is only one model.", "method": "Plane-wave PAW DFT in our DFT code, with waves that fade out about a cutoff of 510 eV and end at 561, the one k-point (¼, ¼, ¼) and 0.01 eV of Gaussian smearing. The meta-GGA r²SCAN and the screened hybrid HSE06 each relaxed all the atoms, at a fixed lattice. The learned potential PET-MAD, which knows no charge, relaxed 70 starts near this site and proposed 22 forms. Rough neutral single points, and then the relaxed states' orbitals, suggested which charges could be stable with the Fermi level between about -0.3 and 1.1 eV on HSE06's scale below. No charge past ±4 was tried, nor past ±2 in a cell that differs from the clean one only by an O atom or an added H. r²SCAN relaxed the likeliest forms, and some that were built by rule, with the charge +1, 0 or −1. In each charge that it held, it also relaxed any new form among the lowest two that another learned potential found from those forms and 32 or more distortions. That search had two rounds, whose starts and forms are counted together, repeats included. The second had more and other distortions, and handed up to twice as many forms to r²SCAN. HSE06 relaxed the lowest of them and further starts, with the charge +1, 0 or −1. Each charge's lowest state was then solved again, in every functional, with a free spin and a search for lower electronic states. A charge counts only if it stays at the defect. Its periodic images are removed by this study's own solution of Komsa and Pasquarello's model, with a Gaussian charge and a fitted dipole between layers of calculated permittivity, lined up at the far atoms. As a check, HSE06 relaxed each state again in a cell of twice the area, without that search. A layer's band edges are calculated apart, in the same functional on a k-mesh, and lined up by the potential at its inner atoms. They are the bulk material's, and lack a thin layer's confinement, though a monolayer's are those of the lone sheet. A crystal's have r²SCAN's shift from spin–orbit coupling, which nothing else has, and a glass's lie in the tails of its bands. No energy has vibrations or temperature.", "known_errors": "Against 10 measured levels of dangling bonds at Si and SiC under SiO₂, HSE06 was 0.58 eV off on average (28% of the gap). That failed our check, as it did no better between like cases than predicting no change. On Si its +1/0 levels were on average 0.31 eV too low (28%), and its 0/−1 levels 0.13 eV too high (12%). On SiC those of a C adatom over a second-layer C, which may not be the measured centre, were 2.01 eV too high (62%). Against 46 measured levels of main-group defects in bulk crystals, placed in the middle of such stacks' channels, HSE06 gave a value for 43, and was 0.13 eV off on average (7% of the gap). That missed our marks, but beat predicting no change between like cases. Against 24 measured levels of transition metals placed likewise, HSE06 was 0.18 eV off on average (13% of the gap). That passed our check. Against 9 measured levels in insulators, which are less surely assigned, HSE06 gave a value for 7, and was 0.54 eV off on average (8% of the insulator's calculated gap), mostly too low. That missed our marks, but beat predicting no change between like cases. Against 36 measured valence offsets at insulators, HSE06 was 0.73 eV off on average (36% of their size), mostly too low. That missed our marks, but beat predicting no change between like cases. HSE06's isotropic hyperfine couplings were a median of 22% from 9 measured ones. That missed our marks, but beat predicting no change between like cases. This stack's HSE06 barrier for holes from InAs into amorphous Al₂O₃, as a mean over its interfaces, is 0.59 eV (22%) under the median of 2 laboratories' measurements. This stack's HSE06 barrier for electrons from the valence edge of InAs into amorphous Al₂O₃, as a mean over its interfaces, is 0.10 eV (3%) under the median of 2 laboratories' measurements. A 4×4 k-mesh moved r²SCAN's formation energies of seven defects by up to 0.03 eV (about 1%) in a stack on Si that is 12 Å wide, and a Si vacancy's by 0.18 eV (about 5%) in one of 11 Å. The search for forms had one round unless the method says two, and it can miss a lower one, above all in a glass. After one round, a harder search put some charge over 0.1 eV lower in r²SCAN in 18 of 70 random defects, by 0.55 eV on average (19% of those formation energies) and up to 1.3. After two, a third round did so in 8 of 50 others, by 0.47 eV on average (23% of those formation energies) and up to 1.0. A state with fewer than two unpaired electrons had our DFT code's light search for lower electronic states, and its standard one lowered none of 180 such states. In 139 defects, VASP's r²SCAN levels on the same structures differed by 0.02 eV on average (0.8% of the first layer's HSE06 gap).", "notes": ["In charge +1, 0 and −1 the atoms ended in different forms in HSE06 and r²SCAN, so part of their difference is one of structure.", "In HSE06's charge +1, 0 and −1 the stack has rebonded well beyond the defect, and an atom over 5 Å away has moved by over 1 Å. Its energy and levels include that rearrangement.", "A cell of twice the area moves HSE06's energy of charge +1 by -0.23 eV and −1 by -0.23 eV, so the values aren't converged to better than that.", "In a cell of twice the area, charge 0 didn't stay at the defect or gave no result, so it may be bound only by the small cell.", "At a level outside the gap of InAs, one of the two charges would in time give its carrier to those bands. It stays at the defect here, since this thin cell's gap is wider or its own atoms hold it."], "conventions": "Edges, levels and orbitals count from each functional's own valence edge of InAs, where that layer comes nearest to the defect. A formation energy has the Fermi level there, and exchanges atoms with H₂ molecules. Atoms keep their numbers in the clean stack. The near atoms' places count from the defect's centre, with z across the layers. Each is at its periodic image nearest that, so a bond may cross the cell's edge. An IAO charge is an atom's charge in our DFT code's intrinsic atomic orbitals. A distortion includes any shift of whole layers against each other, which so small a cell can exaggerate.", "band_edges_eV": {"HSE06": {"InAs": {"valence": 0.0, "conduction": 0.25}, "amorphous Al₂O₃": {"valence": -1.82, "conduction": 3.62}}, "HISS": {"InAs": {"valence": 0.0, "conduction": 0.55}, "amorphous Al₂O₃": {"valence": -2.33, "conduction": 4.18}}, "TASK": {"InAs": {"valence": 0.0, "conduction": 0.57}, "amorphous Al₂O₃": {"valence": -1.35, "conduction": 4.77}}, "r²SCAN": {"InAs": {"valence": 0.0, "conduction": -0.02}, "amorphous Al₂O₃": {"valence": -1.24, "conduction": 3.13}}}, "lowest held charges as the Fermi level rises through the gap of InAs": {"HSE06": ["+1"], "HISS": ["+1"], "TASK": ["+1"], "r²SCAN": ["+1"]}, "charge_transition_levels": [{"charges": "+1/0", "eV": {"HSE06": 1.04, "HISS": 1.23, "TASK": 0.98, "r²SCAN": 0.88}, "against InAs": {"over the conduction edge": ["HSE06", "HISS", "TASK", "r²SCAN"]}, "in_HSE06": {"both_charges_can_be_the_lowest": false, "note": "The two charges differ in their bonds, so the distortion and any relaxation energy include that rebonding, which may have a barrier.", "from the edges of InAs, eV": {"over_valence": 1.04, "under_conduction": -0.79}, "from the edges of amorphous Al₂O₃, eV": {"over_valence": 2.86, "under_conduction": 2.58}, "at the fixed atoms of charge 0": {"vertical_level_eV": 0.43, "relaxation_energy_eV": 0.61}}}, {"charges": "+1/−1", "eV": {"HSE06": 0.69, "HISS": 0.81, "TASK": 0.61, "r²SCAN": 0.64}, "against InAs": {"over the conduction edge": ["HSE06", "HISS", "TASK", "r²SCAN"]}, "in_HSE06": {"both_charges_can_be_the_lowest": true, "mass_weighted_distortion_angstrom_root_u": 14.3, "note": "The two charges differ in their bonds, so the distortion and any relaxation energy include that rebonding, which may have a barrier.", "from the edges of InAs, eV": {"over_valence": 0.69, "under_conduction": -0.45}, "from the edges of amorphous Al₂O₃, eV": {"over_valence": 2.51, "under_conduction": 2.93}, "eV in a cell of twice the area": 0.69}}, {"charges": "0/−1", "eV": {"HSE06": 0.35, "HISS": 0.39, "TASK": 0.23, "r²SCAN": 0.4}, "against InAs": {"over the conduction edge": ["HSE06", "r²SCAN"], "in the gap": ["HISS", "TASK"]}, "in_HSE06": {"both_charges_can_be_the_lowest": false, "note": "The two charges differ in their bonds, so the distortion and any relaxation energy include that rebonding, which may have a barrier.", "from the edges of InAs, eV": {"over_valence": 0.35, "under_conduction": -0.1}, "from the edges of amorphous Al₂O₃, eV": {"over_valence": 2.17, "under_conduction": 3.27}}}], "U = E(q+1) + E(q−1) − 2E(q), in eV, by q": {"0": {"HSE06": -0.69, "TASK": -0.75, "r²SCAN": -0.47}}, "charge_states": [{"charge": "+1", "formation_energy_eV": {"r²SCAN": 0.24}, "in_HSE06": {"net_spin_moment_mu_B": 0, "atoms": [{"atom": "H257", "bonds_angstrom": {"As9": 1.517}, "iao_charge": 0.04}, {"atom": "In4", "bonds_angstrom": {"O102": 2.058, "O108": 2.059, "O158": 2.141, "As9": 2.578}, "bond_angles_degrees": [93.1, 99.1, 108.0, 108.1, 119.8, 122.5], "iao_charge": 1.03, "iao_charge_in_the_clean_stack": 0.85}, {"atom": "As12", "bonds_angstrom": {"In7": 2.617, "In23": 2.628, "In20": 2.64}, "bond_angles_degrees": [94.7, 96.3, 101.8], "iao_charge": -0.27, "iao_charge_in_the_clean_stack": -0.26}, {"atom": "As9", "bonds_angstrom": {"H257": 1.517, "In4": 2.578, "In18": 2.743, "In1": 2.753}, "bond_angles_degrees": [92.0, 96.1, 101.2, 113.9, 120.5, 126.0], "iao_charge": -0.17, "iao_charge_in_the_clean_stack": -0.28}, {"atom": "In19", "bonds_angstrom": {"As16": 2.537, "As27": 2.564, "As30": 2.569}, "bond_angles_degrees": [112.6, 113.5, 127.7], "iao_charge": 0.37, "iao_charge_in_the_clean_stack": 0.28}, {"atom": "O121", "bonds_angstrom": {"Al233": 1.691, "Al178": 1.691}, "bond_angles_degrees": [129.9], "iao_charge": -0.93, "iao_charge_in_the_clean_stack": -0.9}, {"atom": "Al220", "bonds_angstrom": {"O177": 1.744, "O124": 1.761, "O219": 1.821, "O114": 1.892, "O222": 2.189}, "iao_charge": 1.35, "iao_charge_in_the_clean_stack": 1.29}, {"atom": "O129", "bonds_angstrom": {"Al175": 1.801, "Al179": 1.837, "Al116": 2.069}, "bond_angles_degrees": [89.7, 90.7, 123.7], "iao_charge": -0.89, "iao_charge_in_the_clean_stack": -0.89}], "new_bonds_angstrom": {"In4–O158": 2.14, "As9–H257": 1.52, "O109–Al183": 2.02, "Al116–O129": 2.07, "Al142–O222": 1.98, "O186–Al255": 2.06, "O221–Al253": 1.84}, "broken_bonds_angstrom": {"In4–As12": 3.93, "As9–In19": 4.07, "O121–Al220": 3.5, "O129–Al232": 2.76, "O140–Al253": 2.39, "Al160–O221": 2.86, "Al196–O221": 2.65, "O225–Al253": 2.52}, "largest_move_of_a_host_atom_angstrom": {"within 5 Å": 1.36, "beyond": 1.3}, "included_correction_for_periodic_images_eV": 0.09, "near_atoms_angstrom": {"H257": [0.07, 0.15, -0.59], "As9": [0.8, -1.18, -0.61], "In19": [-1.08, 1.24, 2.07], "O107": [0.15, 2.47, -2.07], "In18": [2.21, -2.03, 1.59], "As16": [-2.47, 2.52, 0.37], "In4": [2.28, -0.65, -2.66], "In1": [-0.92, -2.71, -2.12], "As30": [-2.4, -0.67, 3.18], "Al241": [0.22, 1.85, -3.65], "As27": [0.83, 2.62, 3.07], "O105": [-0.33, -1.51, -3.85], "H112": [-3.29, 0.43, -2.59], "In3": [-1.0, 3.91, -1.27], "As12": [3.6, 2.22, -0.31], "As14": [-2.29, -3.69, -0.03], "O108": [1.74, 0.86, -3.94], "O242": [-1.37, 1.02, -4.06], "In20": [2.37, 3.96, 1.26], "O158": [2.14, -2.3, -4.01], "O102": [4.33, -0.74, -2.59], "In23": [5.08, 1.61], "Al233": [3.32, -3.52, -4.38], "In7": [5.48, 3.69, -1.38], "O124": [4.87, -2.76, -4.68], "O219": [-4.5, -2.77, -5.14], "O121": [2.74, -4.36, -5.73], "Al175": [-0.72, -3.19, -7.27], "O129": [-1.58, -1.98, -8.29], "Al220": [-6.08, -3.58, -5.58], "O114": [5.76, -5.24, -4.77], "Al178": [3.26, -5.81, -6.41], "O222": [6.05, -1.77, -6.82], "Al116": [-0.03, -1.98, -9.66], "O177": [-5.73, -4.17, -7.19], "Al179": [-2.75, -2.43, -9.63]}}, "change of HSE06's formation energy in a cell of twice the area, eV": -0.23, "higher_forms_without_the_electronic_search": {"HSE06": [{"eV_higher": 0.16, "net_spin_moment_mu_B": 0, "new_bonds_angstrom": {"In4–O158": 2.17, "As9–H257": 1.52, "O186–Al255": 2.13}, "broken_bonds_angstrom": {"In4–As12": 3.86, "As9–In19": 4.06, "O121–Al220": 3.03}}, {"net_spin_moment_mu_B": 0, "new_bonds_angstrom": {"As9–H257": 1.52}, "broken_bonds_angstrom": {"As9–In19": 4.0}}], "r²SCAN": [{"eV_higher": 0.36, "net_spin_moment_mu_B": 0, "new_bonds_angstrom": {"As27–H257": 1.53}, "broken_bonds_angstrom": {"In19–As27": 3.71}}, {"eV_higher": 0.42, "net_spin_moment_mu_B": 0, "new_bonds_angstrom": {"As27–H257": 1.53, "In36–H257": 2.14}, "broken_bonds_angstrom": {"As27–In36": 3.57}}, {"eV_higher": 0.46, "net_spin_moment_mu_B": 0, "new_bonds_angstrom": {"In20–H257": 2.14, "As27–H257": 1.54}, "broken_bonds_angstrom": {"In20–As27": 3.65}}, {"eV_higher": 0.69, "net_spin_moment_mu_B": 0, "new_bonds_angstrom": {"As27–H257": 1.52}, "broken_bonds_angstrom": {"As27–In35": 3.6}}, {"eV_higher": 0.79, "net_spin_moment_mu_B": 0, "new_bonds_angstrom": {"As26–H257": 1.52}, "broken_bonds_angstrom": {"As26–In37": 3.42}}]}}, {"charge": "0", "formation_energy_eV": {"r²SCAN": 1.11}, "in_HSE06": {"net_spin_moment_mu_B": 1, "atoms": [{"atom": "H257", "bonds_angstrom": {"As9": 1.631, "In19": 2.138}, "bond_angles_degrees": [147.5], "iao_charge": -0.02}, {"atom": "In4", "bonds_angstrom": {"O102": 2.067, "O108": 2.068, "O158": 2.152, "As9": 2.582}, "bond_angles_degrees": [91.3, 96.6, 107.0, 108.7, 122.0, 123.0], "iao_charge": 1.0, "iao_charge_in_the_clean_stack": 0.85}, {"atom": "As12", "bonds_angstrom": {"In7": 2.613, "In23": 2.63, "In20": 2.649}, "bond_angles_degrees": [94.9, 96.4, 101.9], "iao_charge": -0.28, "iao_charge_in_the_clean_stack": -0.26}, {"atom": "As9", "bonds_angstrom": {"H257": 1.631, "In4": 2.582, "In18": 2.7, "In1": 2.734}, "bond_angles_degrees": [91.8, 103.6, 107.2, 111.5, 114.1, 128.2], "iao_charge": -0.16, "iao_charge_in_the_clean_stack": -0.28}, {"atom": "In19", "bonds_angstrom": {"H257": 2.138, "As16": 2.572, "As27": 2.616, "As30": 2.635}, "bond_angles_degrees": [96.2, 106.2, 107.6, 110.6, 116.4, 117.3], "iao_charge": 0.22, "iao_charge_in_the_clean_stack": 0.28}, {"atom": "O121", "bonds_angstrom": {"Al178": 1.686, "Al233": 1.688}, "bond_angles_degrees": [130.9], "iao_charge": -0.94, "iao_charge_in_the_clean_stack": -0.9}, {"atom": "Al220", "bonds_angstrom": {"O177": 1.739, "O124": 1.756, "O219": 1.816, "O114": 1.832}, "bond_angles_degrees": [95.8, 99.9, 103.9, 104.6, 126.7, 129.5], "iao_charge": 1.36, "iao_charge_in_the_clean_stack": 1.29}, {"atom": "O129", "bonds_angstrom": {"Al175": 1.8, "Al179": 1.839, "Al116": 2.039}, "bond_angles_degrees": [90.1, 91.4, 124.9], "iao_charge": -0.9, "iao_charge_in_the_clean_stack": -0.89}], "new_bonds_angstrom": {"In4–O158": 2.15, "As9–H257": 1.63, "In19–H257": 2.14, "O109–Al183": 2.0, "Al116–O129": 2.04, "Al142–O222": 1.94, "O186–Al255": 2.05, "Al217–O222": 2.24, "O221–Al253": 1.86}, "broken_bonds_angstrom": {"In4–As12": 3.95, "As9–In19": 3.62, "O121–Al220": 3.51, "O129–Al232": 2.82, "O140–Al253": 2.62, "Al160–O221": 2.75, "Al196–O221": 2.3, "Al220–O222": 2.6, "O225–Al253": 2.45}, "largest_move_of_a_host_atom_angstrom": {"within 5 Å": 1.37, "beyond": 1.31}, "hirshfeld_spins": {"In19": 0.23, "As9": 0.16, "H257": 0.05, "As27": 0.05}, "hyperfine_couplings_MHz": [{"atom": "In19", "isotope": "In-115", "isotropic": 1820.6, "principal_values": [1730.7, 1731.9, 1999.2]}, {"atom": "As9", "isotope": "As-75", "isotropic": 683.0, "principal_values": [641.5, 643.8, 763.6]}, {"atom": "In2", "isotope": "In-115", "isotropic": 131.8, "principal_values": [122.3, 123.5, 149.5]}, {"atom": "As27", "isotope": "As-75", "isotropic": 78.2, "principal_values": [61.5, 64.5, 108.7]}], "localised_orbitals": [{"eV": 0.51, "spin": "up", "filling": 1.0, "share_on_the_near_atoms": 0.61, "largest_shares": {"In19": 0.14, "H257": 0.14, "As9": 0.13, "As27": 0.05}}], "included_correction_for_periodic_images_eV": 0.0, "near_atoms_angstrom": {"H257": [0.0, 0.0, 0.0], "As9": [-1.29, -0.56], "In19": [-0.81, 1.02, 1.69], "In18": [2.25, -2.12, 1.58], "O107": [0.22, 2.68, -2.21], "As16": [-2.42, 2.53, 0.36], "In4": [2.25, -0.69, -2.62], "In1": [-0.92, -2.75, -2.09], "As30": [-2.33, -0.6, 3.12], "As27": [0.8, 2.59, 3.03], "Al241": [0.21, 1.85, -3.69], "O105": [-0.34, -1.55, -3.84], "As12": [3.58, 2.22, -0.29], "In3": [-1.0, 3.96, -1.28], "H112": [-3.41, -2.61], "O242": [-1.38, 1.01, -3.99], "As14": [-2.3, -3.69, 0.0], "O108": [1.7, 0.81, -3.94], "In20": [2.37, 3.95, 1.3], "O102": [4.32, -0.76, -2.61], "O158": [2.15, -2.31, -4.03], "In23": [5.08, 1.18, 1.61], "Al233": [3.34, -3.51, -4.41], "In7": [5.45, 3.69, -1.37], "O124": [4.9, -2.78, -4.75], "O219": [-4.52, -2.75, -5.16], "O121": [2.75, -4.37, -5.74], "Al175": [-0.72, -3.19, -7.27], "O129": [-1.58, -1.99, -8.3], "Al220": [-6.03, -3.7, -5.5], "O114": [5.72, -5.31, -4.76], "Al178": [3.27, -5.81, -6.44], "Al116": [-0.04, -1.97, -9.64], "O177": [-5.77, -4.08, -7.18], "Al179": [-2.76, -2.41, -9.64]}}, "higher_forms_without_the_electronic_search": {"HSE06": [{"eV_higher": 0.26, "net_spin_moment_mu_B": 1, "new_bonds_angstrom": {"In4–O158": 2.17, "As9–H257": 1.56, "O186–Al255": 2.12}, "broken_bonds_angstrom": {"In4–As12": 3.9, "As9–In19": 3.63, "O121–Al220": 3.06}}, {"eV_higher": 0.3, "net_spin_moment_mu_B": 1, "new_bonds_angstrom": {"As9–H257": 1.58}, "broken_bonds_angstrom": {"As9–In19": 3.67}}], "r²SCAN": [{"eV_higher": 0.09, "net_spin_moment_mu_B": 1, "new_bonds_angstrom": {"In1–O110": 2.37, "As9–H257": 1.53}, "broken_bonds_angstrom": {"In1–As9": 4.13}}, {"eV_higher": 0.68, "net_spin_moment_mu_B": 1, "new_bonds_angstrom": {"In18–H257": 2.15, "In19–H257": 1.92}}, {"eV_higher": 0.75, "net_spin_moment_mu_B": 1, "new_bonds_angstrom": {"In23–H257": 1.86}}]}}, {"charge": "−1", "formation_energy_eV": {"r²SCAN": 1.52}, "in_HSE06": {"net_spin_moment_mu_B": 0, "atoms": [{"atom": "H257", "bonds_angstrom": {"In19": 1.726}, "iao_charge": -0.14}, {"atom": "In4", "bonds_angstrom": {"O102": 2.079, "O108": 2.082, "O158": 2.146, "As9": 2.539}, "bond_angles_degrees": [92.8, 95.6, 101.1, 106.6, 116.8, 132.2], "iao_charge": 1.0, "iao_charge_in_the_clean_stack": 0.85}, {"atom": "As12", "bonds_angstrom": {"In7": 2.609, "In23": 2.632, "In20": 2.658}, "bond_angles_degrees": [95.8, 96.8, 101.2], "iao_charge": -0.28, "iao_charge_in_the_clean_stack": -0.26}, {"atom": "As9", "bonds_angstrom": {"In4": 2.539, "In1": 2.628, "In18": 2.701, "In2": 2.759}, "bond_angles_degrees": [77.2, 88.5, 92.6, 96.1, 116.7, 144.8], "iao_charge": -0.31, "iao_charge_in_the_clean_stack": -0.28}, {"atom": "In19", "bonds_angstrom": {"H257": 1.726, "As16": 2.586, "As27": 2.622, "As30": 2.65}, "bond_angles_degrees": [103.6, 104.6, 110.0, 111.2, 111.8, 115.2], "iao_charge": 0.24, "iao_charge_in_the_clean_stack": 0.28}, {"atom": "O121", "bonds_angstrom": {"Al178": 1.678, "Al233": 1.686}, "bond_angles_degrees": [131.3], "iao_charge": -0.94, "iao_charge_in_the_clean_stack": -0.9}, {"atom": "Al220", "bonds_angstrom": {"O177": 1.742, "O124": 1.753, "O219": 1.818, "O114": 1.829}, "bond_angles_degrees": [96.2, 99.3, 104.1, 105.6, 126.5, 128.4], "iao_charge": 1.36, "iao_charge_in_the_clean_stack": 1.29}, {"atom": "O129", "bonds_angstrom": {"Al175": 1.799, "Al179": 1.824, "Al116": 2.034}, "bond_angles_degrees": [91.0, 91.3, 125.0], "iao_charge": -0.9, "iao_charge_in_the_clean_stack": -0.89}], "new_bonds_angstrom": {"In2–As9": 2.76, "In4–O158": 2.15, "In19–H257": 1.73, "O109–Al183": 1.98, "Al116–O129": 2.03, "Al142–O222": 1.94, "O186–Al255": 2.07, "Al217–O222": 2.18, "O221–Al253": 1.86}, "broken_bonds_angstrom": {"In4–As12": 4.09, "As9–In19": 4.15, "O121–Al220": 3.47, "O129–Al232": 2.84, "O140–Al253": 2.61, "Al160–O221": 2.74, "Al220–O222": 2.67, "O225–Al253": 2.46}, "largest_move_of_a_host_atom_angstrom": {"within 5 Å": 1.46, "beyond": 1.32}, "included_correction_for_periodic_images_eV": 0.0, "near_atoms_angstrom": {"H257": [0.28, 0.03, 0.62], "In19": [-0.67, 1.01, 1.68], "As9": [1.02, -1.91, -0.73], "As16": [-2.3, 2.53, 0.38], "In4": [2.23, -0.77, -2.65], "O107": [0.22, 2.76, -2.27], "In18": [2.42, -2.24, 1.56], "In1": [-1.0, -2.79, -2.16], "As30": [-2.28, -0.53, 3.13], "As27": [2.66, 3.06], "Al241": [1.85, -3.7], "O105": [-0.38, -1.57, -3.9], "As12": [3.59, 2.25, -0.26], "H112": [-3.38, 0.45, -2.59], "In3": [-0.94, 4.04, -1.25], "O108": [1.68, 0.8, -3.91], "As14": [-2.31, -3.67, 0.02], "O242": [-1.4, 1.01, -3.99], "In20": [2.38, 4.03, 1.3], "In2": [1.87, -4.41, -1.52], "O102": [4.31, -0.8, -2.61], "O158": [2.13, -2.29, -4.16], "In23": [5.12, 1.61], "Al233": [3.32, -3.51, -4.46], "In7": [5.47, 3.71, -1.33], "O124": [4.89, -2.76, -4.8], "O219": [-4.54, -2.75, -5.18], "O121": [2.78, -4.38, -5.8], "Al175": [-0.75, -3.2, -7.3], "O129": [-1.61, -2.0, -8.33], "Al220": [-6.04, -3.73, -5.49], "O114": [5.67, -5.31, -4.73], "Al178": [3.27, -5.85, -6.44], "Al116": [-0.08, -1.98, -9.67], "O177": [-5.81, -4.07, -7.18], "Al179": [-2.8, -2.42, -9.65]}}, "change of HSE06's formation energy in a cell of twice the area, eV": -0.23, "higher_forms_without_the_electronic_search": {"HSE06": [{"eV_higher": 0.72, "net_spin_moment_mu_B": 0, "new_bonds_angstrom": {"In2–As9": 2.79, "In19–H257": 1.73}, "broken_bonds_angstrom": {"As9–In19": 4.14}}], "r²SCAN": [{"eV_higher": 0.15, "net_spin_moment_mu_B": 0, "new_bonds_angstrom": {"In2–As9": 2.79, "In19–H257": 1.73}, "broken_bonds_angstrom": {"As9–In19": 4.11}}, {"eV_higher": 0.18, "net_spin_moment_mu_B": 0, "new_bonds_angstrom": {"In18–H257": 2.0, "In19–H257": 1.94}}, {"eV_higher": 0.33, "net_spin_moment_mu_B": 0, "new_bonds_angstrom": {"In20–H257": 2.06, "In23–H257": 1.96}}]}}], "agreement_of_the_functionals": {"formation_energies_of_one_sign": "2 of 3"}, "run_times": ["r²SCAN relaxation in our DFT code (256 atoms): 126 s on 16 vCPUs (AMD EPYC).", "search of the defect's forms with the learned potential PET-MAD, 2 runs (257 atoms): 203 to 357 s each on 16 vCPUs (AMD EPYC, Intel Xeon).", "r²SCAN single point with a search for lower states in our DFT code (256 atoms): 169 s on 32 vCPUs (Intel Xeon).", "r²SCAN rough single points on the proposed forms in our DFT code, 6 runs (257 atoms): 174 to 266 s each on 16 vCPUs (AMD EPYC 9755).", "r²SCAN relaxation in our DFT code, 26 runs (256 to 257 atoms): 13 to 33 s each on one H100.", "relaxations with a learned potential, and not DFT, 6 runs (257 atoms): 7 to 15 s each on one shared H100.", "r²SCAN single point with a search for lower states in our DFT code, 4 runs (257 atoms): 14 to 17 s each on one H100.", "HSE06 relaxation in our DFT code, 12 runs (256 to 513 atoms): 21 to 530 s each on one H100.", "HSE06 single point with a search for lower states in our DFT code (256 atoms): 52 s on one H200.", "HSE06 single point with a search for lower states in our DFT code, 4 runs (257 atoms): 49 to 54 s each on one H100.", "HISS single point with a search for lower states in our DFT code, 3 runs (257 atoms): 63 to 65 s each on one H100.", "HISS single point with a search for lower states in our DFT code (256 atoms): 79 s on one H200.", "TASK single point with a search for lower states in our DFT code, 3 runs (257 atoms): 15 to 18 s each on one H100.", "TASK single point with a search for lower states in our DFT code (256 atoms): 122 s on 32 vCPUs (AMD EPYC).", "HSE06 relaxation in our DFT code (512 atoms): 60 s on one H200."]}